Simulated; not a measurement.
{"formula": "FeAsS", "space_group": "P2_1/c", "property": "quasiparticle band gap", "method": {"name": "G₀W₀ from r²SCAN with the DFT code's correction for the incomplete basis, without phonons or spin–orbit coupling, but for the values that name the coupling", "program": "The DFT code, with the basis correction from", "known_error": "In our tests on 9 compounds of Fe, Co or Ni, G₀W₀ from r²SCAN with the basis correction and the self-energy's diagonal alone missed 9 measured band gaps by 0.3 eV on average (by 35% in the median) and by 0.4 at worst, and was too wide in 8 and too narrow in 1. Spin–orbit coupling was included in 7 of those tests."}, "notes": ["If the gap lies between d levels of Fe, it is among the least sure in GW, and can change by over 0.5 eV with the functional that GW starts from.", "For the gap with spin–orbit coupling, each band edge is moved as the coupling moves it in r²SCAN.", "Coordinates of k are in the reciprocal axes of the conventional cell."], "values": {"band_gap_eV": 0.9, "gap_type": "indirect", "valence_top_at": "zone-boundary point k = (0, 0.5, 0.5)", "conduction_bottom_at": "Γ", "least_direct_gap_eV": 1.04, "least_direct_gap_at": "near k = (0.13, 0.3, 0.09)", "numerical_error_eV": 0.26, "quasiparticle_weight_at_valence_top": 0.67, "quasiparticle_weight_at_conduction_bottom": 0.68, "gap_between_the_same_states_in_r²SCAN_eV": 0.83, "gap_between_the_same_states_with_bare_exchange_eV": 7.4, "band_gap_with_spin_orbit_eV": 0.89, "least_direct_gap_with_spin_orbit_eV": 1.03}, "measured": ["Measured: band gap 0.78 eV."], "structure": {"cell": {"a": 5.697, "b": 5.643, "c": 5.714, "beta": 111.72}, "sites": [["Fe", "4e", 0.2126, 0.0087, 0.2038], ["As", "4e", 0.3527, 0.6304, 0.1288], ["S", "4e", 0.1523, 0.1304, 0.8225]], "relaxed_in": "r²SCAN", "starting_structure": "a measured one from the Crystallography Open Database"}, "ground_state": {"method": "r²SCAN", "program": "dft", "energy_above_hull_meV_per_atom": 5, "band_gap_eV": 0.83, "magnetic_order": "none"}, "notes_on_the_results": {"notes": ["On 36 k-points, with the screening and the empty bands cut off at 100 eV, G₀W₀'s gap is an unconverged 0.96 eV between the final edge states. Extrapolating the mesh, from 20 and 36 points, changes that by −0.01 eV. The DFT code's own correction for the incomplete basis, taken from two further runs on that finer mesh, one without it and one with it and with the program's own choice of bands and screening cutoff, changes it by −0.06 eV. An edge lies between the mesh's points, where the correction is interpolated. The numerical error is about ±0.26 eV, mostly from the basis. The basis's share of that error isn't measured for this crystal, but is taken as 40% of the correction, and at least 0.25 eV.", "The compact d levels of Fe converge very slowly with the basis in GW, so where they form a band edge, the gap rests on the DFT code's correction for that basis, and may be off by a few tenths of an eV.", "Spin–orbit coupling changes r²SCAN's gap by under 0.02 eV.", "As is usual, this G₀W₀ takes only the self-energy's diagonal, and linearises the quasiparticle equation. The weights Z are from the runs without the basis correction.", "The DFT code gives the quasiparticle levels and their correction for the basis, and our own scripts extrapolate them in k-points and interpolate them onto a denser mesh of k-points."]}, "run_times": {"this_property": ["G₀W₀@r²SCAN quasiparticle energies with their ground state (12 atoms, 20 k-points, 462 bands, 100 eV screening cutoff): 31 s on 4 vCPUs (AMD EPYC).", "G₀W₀@r²SCAN quasiparticle energies with their ground state (12 atoms, 36 k-points, 462 bands, 100 eV screening cutoff): 24 s on 16 vCPUs (AMD EPYC).", "r²SCAN single point with band energies, 2 runs (12 atoms, 150 k-points): 13 s (bands at 1 k-point) and 25 s (bands at 20 k-points) on 4 vCPUs (Intel Xeon).", "G₀W₀@r²SCAN quasiparticle energies without the basis correction, with their ground state (12 atoms, 36 k-points, 462 bands, 100 eV screening cutoff): 42 s on 4 vCPUs (Intel Xeon).", "G₀W₀@r²SCAN quasiparticle energies with the basis correction, with their ground state (12 atoms, 36 k-points, 325 bands, 100 eV screening cutoff): 46 s on 4 vCPUs (Intel Xeon).", "r²SCAN+SOC single point with band energies (12 atoms, 96 k-points, with a search for the band edges over many further k-points): 42 s on 4 vCPUs (AMD EPYC 9R45).", "Together these used 20 vCPU-minutes."]}}